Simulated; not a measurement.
{"formula": "La2Zr2O7", "space_group": "C2/m", "property": "point defect", "of": {"defect": "Zr on La's site"}, "method": {"name": "HSE06 supercell at one k-point, with the atoms held where r²SCAN left them after a search in PBEsol, and corrected for its size", "program": "VASP 6.6.1, with our DFT code for the band gap and the permittivities, and pydefect 0.10.1 for the correction"}, "notes": ["Charges from +1 to −3 were calculated, in a supercell of 55 atoms whose images lie 9.9 Å apart. There, at one mean-value k-point, away from Γ, VASP relaxed 21 defect structures with PBEsol, and then, with r²SCAN, the best at each charge that the defect held. A relaxation stops, often at its first step in the second functional, once it is predicted to gain under 4 meV more in the first or 8 meV in the second, and that gain is counted. One that runs out of steps may have up to 50 meV left. The size correction (after Kumagai and Oba) uses a static permittivity of 10.1 to 15.3 by axis.", "VASP then ran HSE06 on five of the defect's structures and on the perfect cell, with the atoms held. Those are the states that were stable in r²SCAN or might become so, with any other spin that lay lowest in PBEsol but that neither of the two could hold, and the hybrid hasn't tested any other charge. The valence-band top is the perfect cell's highest level, moved by r²SCAN's step from its k-point to the true top, and the gap of 5.6 eV is HSE06's by our DFT code.", "Where Zr has a partly filled d or f shell, its levels are less sure, since its structures and spins come from semilocal functionals, and a hybrid too can misplace such a shell. Much of the conduction-band bottom lies on La, whose 4f levels r²SCAN misplaces, so the defect's levels are less sure than usual.", "Only the nearest neighbours are listed, so longer bonds may be left out.", "The remaining notes are on the crystal's structure and ground state.", "The gap in r²SCAN is typically 20 to 30% too narrow, by our tests."], "caution": "Some of these results are doubtful; see the notes after them.", "structure": {"cell": {"a": 7.189, "b": 10.04, "c": 5.651, "beta": 100.51}, "sites": [["La", "4g", 0, 0.3072, 0], ["Zr", "4i", 0.2531, 0, 0.4023], ["O", "2c", 0, 0, 0.5], ["O", "4i", 0.4412, 0, 0.7195], ["O", "8j", 0.2327, 0.1642, 0.2057]], "relaxed_in": "r²SCAN", "starting_structure": "a calculated one from the Alexandria database"}, "values": {"host_band_gap_eV": 5.64, "stable_charges": [1, 0], "further_charges_may_be_stable": true, "transition_levels": [{"charges": "+1/0", "above_valence_band_eV": null, "below_conduction_band_eV": null}]}, "ground_state": {"method": "r²SCAN", "program": "our DFT code", "energy_above_hull_meV_per_atom": 156, "magnetic_order": "none"}, "notes_on_the_results": {"notes": ["As the Fermi level rises through the gap, the defect's charge goes from +1 to 0. (+1/0) isn't settled: at a charge of 0, the study in r²SCAN, with self-interaction taken out, traps its electron, and the hybrid binds it less than that study does, and by under 0.6 eV if at all, on a structure from that study. Whatever that state's energy, the charges +1 and −1 cross 5.53 eV above the valence-band top and 0.11 eV below the conduction-band bottom, so the donor level is at least that deep. It isn't known whether the defect can turn negative.", "Counting from the valence-band top, the study from r²SCAN's energies, in the same gap, has (+1/0) at 4.85 eV. That study's energy at a charge of 0 isn't plain r²SCAN's, whose self-interaction tends to spread a carrier. The trapped electron's energy is taken from its orbital, as calculated in the same structure without that carrier.", "At a charge of +1, it has 6 O at 2.09 to 2.23 Å, where La had 6 O at 2.35 to 2.49 Å.", "With self-interaction taken out, the study in r²SCAN traps an electron 0.79 eV from the conduction-band bottom, at a charge of 0. Methods can differ by half an eV or more on such a carrier, even on one structure.", "These further numbers aren't settled. A state at a charge of 0 isn't counted, since a carrier is bound less than in r²SCAN with its self-interaction taken out. If it is counted, then by HSE06's own states, at +1, 0, −1 and −2, (+1/0) lies 0.29 eV below the conduction-band bottom.", "No starting structure put a second electron into the first one's distortion, so a state with two may lie lower than any here, which would deepen its level or add one.", "HSE06 often makes so wide a gap too narrow, by a few tenths of an eV or, in the widest, by over 2 eV, so levels may lie further from one edge or both than is given, and one just inside the true gap may be missed.", "The remaining notes are on the crystal's structure and ground state.", "The crystal lies 156 meV per atom above another structure of this formula, a measured one (COD 2002248) in space group Fd-3m."], "on_the_method": {"known_error": "This sort of defect wasn't checked systematically, but donors' levels deeper than 0.1 eV were 0.3 eV from measured ones on average, and anion vacancies' 0.5 eV."}}, "run_times": {"this_property": ["Our DFT code, r²SCAN single point (11 atoms, 48 k-points): 8 s on 4 vCPUs (AMD EPYC).", "Our DFT code, HSE06 single point with band energies (11 atoms, 30 k-points, bands at 3 k-points): 62 s on 16 vCPUs (AMD EPYC).", "Our DFT code, r²SCAN single point with band energies (11 atoms, 80 k-points, bands at 4 k-points): 9 s on 4 vCPUs (AMD EPYC).", "Our DFT code, r²SCAN DFPT Γ-point phonons, permittivity and Born charges with their ground state (11 atoms, 48 k-points, further k-points of its own for the field's response): 24 s on 16 vCPUs (AMD EPYC).", "pydefect, finite-size charge corrections, 32 runs: 1 to 3 s each on 4 vCPUs, summing to 71 s.", "Its runs, timed or not, include those on the perfect crystal, and the semilocal search for the defect's structures."]}}